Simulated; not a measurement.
{"formula": "GaMo4S8", "space_group": "F-43m", "property": "relaxed structure and ground state", "method": {"name": "AM05", "program": "VASP 6.6.1", "in_general": "The crystal is relaxed with density functional theory in VASP, a plane-wave PAW code, using AM05, a GGA functional, with spin. DFT starts from a learned potential's guess (PET-MAD or PET-OMat) where that lies near the starting structure, and from the starting structure too where the guess goes far. A few collinear magnetic orders are tried wherever a moment survives, and the relaxation keeps the starting symmetry unless such an order lowers it. All this is at 0 K, for perfectly ordered crystals, without zero-point energy, spin–orbit coupling, a Hubbard U or long-range dispersion forces. VASP gives the energies, forces and stresses, and our own optimiser moves the atoms and the cell, with the stress corrected for the finite cutoff.", "caveats": ["The ground state's runs didn't search the filling of the open d or f shell, so a state of lower energy, perhaps with a gap, may have been missed."]}, "caution": "Some of these results are doubtful; see the notes after them.", "values": {"volume_Å3_per_atom": 17.41, "density_g_per_cm3": 5.21, "band_gap_eV": 0.0, "magnetic_order": "ferromagnetic", "net_spin_moment_μB_per_formula_unit": 0.98, "largest_atomic_spin_moment_μB": 0.15}, "structure": {"cell": {"a": 9.674}, "sites": [["Ga", "4a", 0, 0, 0], ["Mo", "16e", 0.3975, 0.3975, 0.3975], ["S", "16e", 0.1364, 0.1364, 0.1364], ["S", "16e", 0.6343, 0.6343, 0.6343]], "relaxed_in": "AM05", "starting_structure": "a measured one from the Crystallography Open Database", "before_relaxation": {"space_group": "F-43m", "cell": {"a": 9.74}, "sites": [["Ga", "4a", 0, 0, 0], ["Mo", "16e", 0.3974, 0.3974, 0.3974], ["S", "16e", 0.135, 0.135, 0.135], ["S", "16e", 0.6343, 0.6343, 0.6343]]}}, "measured": ["Measured at an unlisted temperature: a = 9.740 Å (Journal of Solid State Chemistry, 1984; COD 1008242). The relaxed volume is 2.0% smaller. In the measured cell, the relaxed fractional coordinates put every atom within 0.03 Å of its measured place."], "notes_on_the_results": {"notes": ["Relaxed GaMo₄S₈: space group F-43m, 13 atoms in the primitive cell, 17.41 Å³ per atom, 5.21 g/cm³", "Neighbours: Ga has 4 S at 2.29 Å [GaS₄ tetrahedron]. Mo has 6 S (3 at 2.33 and 3 at 2.57 Å) and 3 Mo at 2.80 Å [MoS₆ octahedron, uneven bonds, angles 74 to 104°]. S1 has 1 Ga at 2.29 Å and 3 Mo at 2.57 Å. S2 has 3 Mo at 2.33 Å.", "Elemental S couldn't be calculated in AM05, so there is no formation energy.", "Magnetism: undecided, since the lowest states are too close to rank with confidence. One has no moments, and the results here are for another, which is ferromagnetic, with a net moment of 0.98 μB per formula unit (μ₀M = 0.050 T). The moments within atomic spheres, whose radii are about 0.4 of each atom's shortest bond and so grow with it, are Mo 0.15 μB. DFT often gives a metal weak moments that the real one lacks, so these may not be real.", "This is the lowest state found from six collinear starts. On the structure relaxed from parallel spins, rougher runs with fewer k-points give the states these energies in meV per Mo: parallel, 0; no moments, +4.0. With the full k-points, and relaxed only where that promised a gain, the best other state lies 4.0 meV per Mo higher.", "Band gap (AM05): none, so it is a metal. Its Fermi level lies less than 0.1 eV below a gap of about 1.1 eV, with 1 hole between them for every 13 atoms. The density of states at the Fermi level, averaged over about 0.1 eV, is 0.82 per eV per atom. Its spin polarisation is 55%, in favour of the minority spin. It is on the verge of being a half-metal, and isn't counted as one: the majority spin has a gap of 1.22 eV, with the Fermi level within 0.05 eV of its lower edge."]}, "run_times": {"this_calculation": ["VASP, AM05 single point, 7 runs (13 atoms): from 30 s (5×5×5 k-mesh, light settings) to 86 s (6×6×6 k-mesh, spin-polarised) on 16 vCPUs, summing to 6.6 min.", "VASP, AM05 single point, 3 runs (26 atoms, 64 k-points, spin-polarised, light settings): 1.8 to 4.4 min each on 32 vCPUs, summing to 9.2 min.", "The learned potential PET-OMat, finite-difference Hessian to precondition DFT's relaxation (13 atoms): 7 s on 4 vCPUs (AMD EPYC).", "VASP, AM05 relaxation (13 atoms, 5×5×5 k-mesh, spin-polarised, 4 steps): 2.6 min on 16 vCPUs (Intel Xeon).", "VASP, AM05 single point with band energies (13 atoms, 6×6×6 k-mesh, bands at 32 k-points, spin-polarised): 3.2 min on 16 vCPUs (AMD EPYC).", "Together these used 8.2 vCPU-hours."]}}